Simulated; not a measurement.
{"formula": "EuYbCu2Sb2", "space_group": "P-3m1", "property": "relaxed structure and formation energy", "method": {"name": "r²SCAN", "program": "dft", "known_error": "On compounds other than oxides and halides in our tests, it missed measured formation enthalpies by 0.06 eV per atom and volumes by 1.6% on average. Its competing phases and elements may have used any of our builds. Put on one zero, their energies agreed within 0.13 meV per atom in nine of ten, but about one magnetic run in fifty ended in another state."}, "notes": ["The hull is built from a list of measured and predicted phases of these elements, in the same method. Most of those were relaxed by a learned potential and then loosely by DFT, which in a few left the potential's cell as it was.", "In our tests the cohesive energies of 22 transition metals missed by 0.4 eV per atom on average, and a compound carries its elements' errors in proportion.", "The states at the Fermi level are averaged over about 0.1 eV.", "Our list of phases has no other structure of this formula, so none was compared.", "r²SCAN puts Eu's filled 4f levels too high, which narrows the gap of a compound of divalent Eu or closes it, and its volume can be 5% too small. r²SCAN binds trivalent Yb too weakly, by about 0.6 eV for each Yb atom beyond its usual error, and divalent YbCl₂ by 0.4, in our tests against measurement. It also puts Yb's filled 4f levels too high, which narrows the gap of a compound of divalent Yb or closes it.", "r²SCAN can choose the wrong magnetic order in a metal."], "caution": "Some of these results are doubtful; see the notes after them.", "structure": {"cell": {"a": 4.446, "c": 8.226}, "sites": [["Eu", "1a", 0, 0, 0], ["Yb", "1b", 0, 0, 0.5], ["Cu", "2d", "1/3", "2/3", 0.2707], ["Sb", "2d", "1/3", "2/3", 0.7402]], "relaxed_in": "r²SCAN", "before_relaxation": {"source": "a calculated one from the Open Quantum Materials Database", "space_group": "P-3m1", "cell": {"a": 4.479, "c": 8.18}, "sites": [["Eu", "1a", 0, 0, 0], ["Yb", "1b", 0, 0, 0.5], ["Cu", "2d", "1/3", "2/3", 0.2546], ["Sb", "2d", "1/3", "2/3", 0.7452]]}}, "values": {"formation_energy_eV_per_atom": -0.808, "energy_above_hull_meV_per_atom": 0, "cohesive_energy_eV_per_atom": 3.66, "band_gap_eV": 0.0, "states_at_fermi_level_per_eV_per_atom": 0.27, "unenhanced_sommerfeld_coefficient_mJ_per_K2_per_mol_of_atoms": 0.62, "density_g_per_cm3": 8.2, "volume_Å3_per_atom": 23.47, "magnetic_order": "ferromagnetic", "kind_of_order_is_decided_in_this_method": false, "net_moment_μB_per_formula_unit": 7.02, "formation_energy_with_spin_orbit_eV_per_atom": -0.804, "band_gap_with_spin_orbit_eV": 0.0, "states_at_fermi_level_with_spin_orbit_per_eV_per_atom": null, "dimensions_of_bonding": 3, "is_polar": false, "nearest_neighbours_Å": {"Cu–Sb": 2.57, "Yb–Cu": 3.19, "Eu–Sb": 3.34}, "neighbours": {"Eu": "6 Sb at 3.34 Å and 6 Cu at 3.40 Å", "Yb": "6 Cu at 3.19 Å and 6 Sb at 3.24 Å", "Cu": "3 Sb at 2.57 Å, 3 Yb at 3.19 Å and 3 Eu at 3.40 Å", "Sb": "3 Cu at 2.57 Å, 3 Yb at 3.24 Å and 3 Eu at 3.34 Å"}, "lowest_mixture_of_other_formulas": [{"formula": "EuCuSb", "space_group": "P6_3/mmc", "share_of_atoms": 0.5, "formation_energy_eV_per_atom": -0.837, "structure_is_from": "the Materials Project"}, {"formula": "YbCuSb", "space_group": "P6_3/mmc", "share_of_atoms": 0.5, "formation_energy_eV_per_atom": -0.776, "structure_is_from": "the Materials Project"}], "energy_above_that_mixture_meV_per_atom": -2}, "notes_on_the_results": {"notes": ["DFT reaches this structure both by itself and after a learned potential has taken the relaxation's first steps. No distortion of lower symmetry was looked for, except any that an order of spins or orbitals brings, so the crystal may be unstable against one.", "The values with spin–orbit coupling rest on a further run, with no atom moved and the spins started along c. All the others leave it out. The states vary steeply with energy near the Fermi level, so their average can be far from the density at that level itself.", "The formation energy is relative to distorted bcc Eu (antiferromagnetic in r²SCAN), fcc Yb, fcc Cu and rhombohedral Sb.", "The magnetic order is undecided, since the lowest states are too close to rank with confidence.", "Its electrons could fill whole bands, but these overlap the next by at least 0.73 eV."]}, "run_times": {"relaxation_and_ground_state": ["The learned potential PET-OMat, first guess at the structure, which DFT may not use (6 atoms): 8 s on 4 vCPUs (AMD EPYC).", "r²SCAN single point, 6 runs (spin-polarised): from 9 s (6 atoms, 75 k-points) to 46 s (6 atoms, 726 k-points) on 4 vCPUs (Intel Xeon), summing to 2.2 min.", "r²SCAN single point, 4 runs (spin-polarised): from 13 s (12 atoms, 363 k-points) to 63 s (24 atoms, 128 k-points, light settings) on 16 vCPUs (Intel Xeon), summing to 2.5 min.", "r²SCAN relaxation (6 atoms, 375 k-points, spin-polarised, 6 steps): 10 s on 16 vCPUs (Intel Xeon).", "r²SCAN relaxation (6 atoms, 144 k-points, spin-polarised, 5 steps): 31 s on 4 vCPUs (Intel Xeon).", "r²SCAN single point with band energies (6 atoms, 726 k-points, bands at 208 k-points, spin-polarised): 25 s on 16 vCPUs (Intel Xeon).", "r²SCAN single point with density of states (6 atoms, 196 k-points, 1,568-point k-mesh for the density of states, spin-polarised): 14 s on 16 vCPUs (Intel Xeon).", "r²SCAN+SOC single point with density of states (6 atoms, 196 k-points, 1,568-point k-mesh for the density of states): 21 s on 16 vCPUs (Intel Xeon).", "Together these used 71 vCPU-minutes."]}}